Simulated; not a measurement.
{"formula": "AgBi2SbS6", "space_group": "R3", "property": "surface energy and band edges", "of": {"face": "(0 0 0 1)", "terminations": ["Ag, with 3 S at 0.12 Å beneath it as cut", "Bi, with 3 S at 0.82 Å beneath it as cut"]}, "method": {"name": "r²SCAN+rVV10 on a slab", "program": "dft"}, "notes": ["The cut breaks 7.2 Bi–S (2.76 Å) bonds per nm², for the two new faces together.", "The slab's two sides differ, so its energy and stress are their means, and any pair of numbers is in the order of the terminations.", "The slab is bare and stoichiometric. A learned potential (PET-OMat) chose its cut.", "The values leave out spin–orbit coupling.", "The remaining notes are on the crystal's structure and ground state.", "r²SCAN+rVV10 puts Cu's and Ag's filled d levels too high, so such a compound's gap is typically 0.6 to 1.1 eV too narrow, and can close."], "caution": "Some of these results are doubtful; see the notes after them.", "structure": {"cell": {"a": 6.931, "c": 17.429}, "sites": [["Ag", "3a", 0, 0, 0], ["Bi", "3a", 0, 0, 0.2288], ["Bi", "3a", 0, 0, 0.7499], ["Sb", "3a", 0, 0, 0.4355], ["S", "9b", 0.0057, 0.4038, 0.1815], ["S", "9b", 0.0588, 0.6799, 0.0072]], "relaxed_in": "r²SCAN+rVV10", "starting_structure": "a calculated one from the Alexandria database", "slab": {"atoms": 40, "thickness_A": 23.2, "surface_cell": {"a": 6.93, "b": 6.93, "gamma": 120.0}}}, "values": {"mean_surface_energy_J_per_m2": null, "ionisation_energy_eV": null, "electron_affinity_eV": null}, "ground_state": {"method": "r²SCAN+rVV10", "program": "dft", "energy_above_hull_meV_per_atom": 69, "magnetic_order": "none"}, "notes_on_the_results": {"notes": ["As cut, the slab has an electric field inside, from a polar cut or from charge that passes between its sides, and it wasn't relaxed. Another termination of this face needn't have one. Such a field tilts a slab's levels, and makes its energy depend on its thickness. So its figures are unreliable, and none is given as a value."], "on_the_method": {"known_error": "None applies, since it gives no value."}}, "run_times": {"this_property": ["The learned potential PET-OMat, first guess at the structure, which DFT may not use (10 atoms): 11 s on 4 vCPUs (Intel Xeon).", "The learned potential PET-OMat, screening and relaxations of candidate slabs, 4 runs (at most 128 atoms): from 65 s (1 face) to 7.3 min (14 faces) on 16 vCPUs, summing to 11 min.", "r²SCAN+rVV10 single point, 27 runs: from 12 s (30 atoms, 9 k-points, cell with vacuum) to 6.6 min (50 atoms, 64 k-points, cell with vacuum) on 16 vCPUs, summing to 47 min.", "r²SCAN+rVV10 single point, 4 runs (10 atoms): from 21 s to 38 s (both of those: 150 k-points) on 4 vCPUs (AMD EPYC), summing to 2.2 min.", "r²SCAN+rVV10 relaxation in a fixed cell, 5 runs (cell with vacuum): from 57 s (30 atoms, 16 k-points, 8 steps) to 6.0 min (50 atoms, 16 k-points, 8 steps) on 16 vCPUs (Intel Xeon), summing to 13 min.", "r²SCAN+rVV10 single point with band energies, 2 runs (bands at 20 k-points, cell with vacuum): 74 s (40 atoms, 20 k-points) and 2.6 min (50 atoms, 64 k-points) on 16 vCPUs (Intel Xeon).", "r²SCAN+rVV10 single point with band energies, 2 runs (10 atoms, bands at 1 k-point): 13 s (4×4×4 k-mesh) and 14 s (98 k-points) on 4 vCPUs (AMD EPYC).", "HSE06 single point with band energies (10 atoms, 4×4×4 k-mesh, bands at 2 k-points): 36 s on 16 vCPUs (AMD EPYC).", "HSE06 single point, 3 runs: from 18 s (10 atoms, 4×4×4 k-mesh) to 99 s (30 atoms, 9 k-points, cell with vacuum) on 16 vCPUs, summing to 3.6 min.", "Together these used 21 vCPU-hours.", "These runs were for 8 cuts of its faces together."]}}